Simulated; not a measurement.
{"formula": "C7H5Cl2NO", "space_group": "Cc", "property": "band gap under pressure", "method": {"name": "r²SCAN+rVV10, from cells of slightly less and more volume with the shape and atoms relaxed, at 0 K", "program": "dft", "known_error": "In our tests of r²SCAN on nine mostly stiff crystals without moments, the gap's dE/d ln V was on average 1.0 eV from the measured one and its dE/dP 7 meV per GPa, though a soft crystal's error per GPa can be many times that."}, "notes": ["Its molecules, chains or layers are only weakly bound to one another, so the modulus, and any slope per GPa, is rough.", "The remaining notes are on the crystal's structure and ground state.", "In a crystal of molecules, the gap in r²SCAN+rVV10 was typically 35 to 45% narrower than by G₀W₀ in our tests."], "caution": "Some of these results are doubtful; see the notes after them.", "values": {"gap_slope_with_pressure_meV_per_GPa": -2.3, "gap_slope_with_log_volume_eV": 0.03, "least_direct_gap_slope_with_log_volume_eV": 0.5, "hydrostatic_bulk_modulus_GPa": 11.5}, "structure": {"cell": {"a": 7.831, "b": 14.503, "c": 7.033, "beta": 108.22}, "sites": [["C", "4a", 0, 0.0232, 0], ["C", "4a", 0.0144, 0.072, 0.5098], ["C", "4a", 0.024, 0.2301, 0.0017], ["C", "4a", 0.1476, 0.0753, 0.1109], ["C", "4a", 0.1677, 0.118, 0.6241], ["C", "4a", 0.3042, 0.0316, 0.228], ["C", "4a", 0.3113, 0.0636, 0.7329], ["H", "4a", 0.0623, 0.302, 0.0434], ["H", "4a", 0.1748, 0.1925, 0.6279], ["H", "4a", 0.2528, 0.2044, 0.2176], ["H", "4a", 0.3785, 0.4438, 0.409], ["H", "4a", 0.4197, 0.0716, 0.313], ["O", "4a", 0.3855, 0.2904, 0.3676], ["N", "4a", 0.1472, 0.1714, 0.1143], ["Cl", "4a", 0.3311, 0.3638, 0.8694], ["Cl", "4a", 0.5075, 0.1158, 0.8799]], "relaxed_in": "r²SCAN+rVV10", "starting_structure": "a measured one from the Crystallography Open Database"}, "ground_state": {"method": "r²SCAN+rVV10", "program": "dft", "energy_above_hull_meV_per_atom": 268, "band_gap_eV": 3.85, "magnetic_order": "none"}, "notes_on_the_results": {"notes": ["With 2% less and more volume (steps of 0.02 in ln V), and the shape and atoms relaxed, the pressure changes by +0.25 and −0.21 GPa, which is a bulk modulus of 11.5 GPa. Each 1% of volume changes a by 0.42%, b by 0.18% and c by 0.50%, and the angles too.", "The r²SCAN+rVV10 gap changes by −1 meV when squeezed and by +1 meV when stretched, so dE/d ln V is 0.03 eV and dE/dP is −2.3 meV per GPa.", "The least direct gap changes by −12 meV when squeezed and by +8 meV when stretched, so its dE/d ln V is 0.50 eV and its dE/dP is −43.1 meV per GPa.", "A slope of under 1 eV in the volume is within the method's error, so even its sign is unsure.", "The remaining notes are on the crystal's structure and ground state.", "Its volume ends 6% smaller than in the measured structure from which it began. The calculation leaves out thermal and zero-point expansion."]}, "run_times": {"this_property": ["r²SCAN+rVV10 relaxation in a fixed cell, 9 runs (32 atoms, 120 k-points): from 29 s (1 step) to 84 s (7 steps) on 16 vCPUs (Intel Xeon), summing to 7.1 min.", "r²SCAN+rVV10 single point with band energies, 3 runs (32 atoms, 24 k-points): from 12 s (bands at 35 k-points) to 15 s (bands at 49 k-points) on 16 vCPUs (Intel Xeon), summing to 41 s.", "Together these used 2.1 vCPU-hours."]}}